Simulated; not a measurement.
{"formula": "C14H20N2S2", "space_group": "P-1", "property": "effective masses", "method": {"name": "r²SCAN+rVV10 without spin–orbit coupling or phonons, as the bare bands' conductivity masses, averaged over each edge's carriers at 300 K", "program": "The DFT code and BoltzTraP2 26.3.1"}, "notes": ["A carrier's mass is the harmonic mean over directions.", "The distance to the next band is the least at one k-point, among the states within 0.1 eV of the edge.", "Values are capped at 50 mₑ. A heavier mass is only rough, and the interpolation's noise can make it far too light.", "Coordinates of k are in the reciprocal axes of the conventional cell.", "The remaining notes are on the crystal's structure and ground state.", "In a crystal of molecules, the gap in r²SCAN+rVV10 was typically 35 to 45% narrower than by G₀W₀ in our tests."], "structure": {"cell": {"a": 7.429, "b": 9.751, "c": 10.828, "alpha": 67.61, "beta": 71.03, "gamma": 75.79}, "sites": [["C", "2i", -0.0008, 0.1414, 0.3154], ["C", "2i", 0.0649, 0.2718, 0.4525], ["C", "2i", 0.1744, 0.3283, 0.9098], ["C", "2i", 0.1883, 0.4767, 0.8279], ["C", "2i", 0.2192, 0.2169, 0.8496], ["C", "2i", 0.2483, 0.5156, 0.684], ["C", "2i", 0.252, 0.6777, 0.5955], ["C", "2i", 0.2757, 0.5347, 0.2377], ["C", "2i", 0.2814, 0.2546, 0.7066], ["C", "2i", 0.2954, 0.4034, 0.6243], ["C", "2i", 0.3187, 0.8004, 0.077], ["C", "2i", 0.3137, 0.3724, 0.2427], ["C", "2i", 0.3413, 0.6371, 0.0892], ["C", "2i", 0.3416, 0.1118, 0.3881], ["H", "2i", 0.0083, 0.3851, 0.4556], ["H", "2i", 0.0451, 0.1938, 0.5587], ["H", "2i", 0.1227, 0.5692, 0.2788], ["H", "2i", 0.1273, 0.2977, 1.0215], ["H", "2i", 0.1522, 0.5638, 0.8748], ["H", "2i", 0.168, 0.8456, 0.1106], ["H", "2i", 0.204, 0.102, 0.9145], ["H", "2i", 0.2382, 0.3613, 0.1753], ["H", "2i", 0.2603, 0.6259, 0.0258], ["H", "2i", 0.3062, 0.6886, 0.4859], ["H", "2i", 0.3153, 0.169, 0.6584], ["H", "2i", 0.3154, 0.038, 0.4954], ["H", "2i", 0.342, 0.7309, 0.6208], ["H", "2i", 0.3406, 0.432, 0.5127], ["H", "2i", 0.3549, 0.5483, 0.3009], ["H", "2i", 0.3763, 0.8686, 0.9701], ["H", "2i", 0.3975, 0.8139, 0.1401], ["H", "2i", 0.4673, 0.3425, 0.1997], ["H", "2i", 0.4925, 0.5986, 0.0475], ["H", "2i", 0.4951, 0.1022, 0.3367], ["N", "2i", 0.0576, 0.762, 0.6146], ["N", "2i", 0.2646, 0.263, 0.3823], ["S", "2i", 0.1338, 0.8934, 0.7665], ["S", "2i", 0.2307, 0.0422, 0.2952]], "relaxed_in": "r²SCAN+rVV10", "starting_structure": "a measured one from the Crystallography Open Database"}, "values": {"electron_mass_mₑ": 4.3, "electron_masses_by_direction_mₑ": {"at 8° from [1−10]": 2.5, "at 20° from a": 3.8, "at 4° from the normal to the ab plane": 25}, "electron_density_of_states_mass_mₑ": 3.9, "effective_density_of_conduction_states_at_300_K_per_cm3": 1.9e+20, "conduction_bottom_at": "zone-boundary point k = (0, 0.5, 0.5)", "distance_to_the_next_conduction_band_eV": 0.08, "hole_mass_mₑ": 4.1, "hole_masses_by_direction_mₑ": {"along a": 1.4, "at 15° from the normal to the ac plane": 30, "at 4° from the normal to the ab plane": "over 50"}, "hole_density_of_states_mass_mₑ": 8.2, "effective_density_of_valence_states_at_300_K_per_cm3": 5.9e+20, "valence_top_at": "zone-boundary point k = (0.5, 0, 0)", "distance_to_the_next_valence_band_eV": 0.0}, "ground_state": {"method": "r²SCAN+rVV10", "program": "dft", "energy_above_hull_meV_per_atom": 142, "magnetic_order": "none"}, "notes_on_the_results": {"notes": ["Holes, whose edge lies at the zone-boundary point k = (0.5, 0, 0): 1.45 mₑ along a, 29.8 at 15° from the normal to the ac plane and 150 at 4° from the normal to the ab plane, with a harmonic mean of 4.10. Their density-of-states mass, with all bands and valleys, is 8.17 mₑ. At the edge's own wavevector, the next band lies 0.02 eV lower. Among the states within 0.1 eV of the edge, that vertical distance falls to zero.", "The remaining notes are on the crystal's structure and ground state.", "Its volume ends 7% smaller than in the measured structure from which it began. The calculation leaves out thermal and zero-point expansion."], "on_the_method": {"known_error": "We have no test on crystals of molecules or on bands as narrow as its electrons' and holes', whose masses depend strongly on the functional, and whose real carriers often hop as small polarons."}}, "run_times": {"this_property": ["r²SCAN+rVV10 single point with band energies, 4 runs (76 atoms, 18 k-points): from 42 s (bands at 50 k-points) to 2.5 min (bands at 320 k-points) on 16 vCPUs (Intel Xeon), summing to 6.0 min.", "BoltzTraP2, band interpolation and Boltzmann transport (76 atoms, 5 bands, 311 irreducible k-points): 2 s on 4 vCPUs (AMD EPYC).", "Together these used 95 vCPU-minutes."]}}